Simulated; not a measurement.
{"formula": "IrPdB", "space_group": "P2_1/m", "property": "electric field gradients and quadrupole couplings", "method": {"name": "r²SCAN", "program": "our DFT code", "known_error": "These runs use's own PAW data, which differ from the ground state's."}, "notes": ["The gradients are for atoms at rest. Vzz is the tensor's principal value of largest size. A coupling is the size of eQVzz/h, for the isotope's tabulated quadrupole moment Q (Stone, IAEA, INDC(NDS)-0833, 2021).", "Spin–orbit coupling is left out, which can move the gradients at and beside Ir. In our tests it moved some heavy elements' by next to nothing, and Bi's in Bi₂Se₃ by over half."], "caution": "Some of these results are doubtful; see the notes after them.", "structure": {"cell": {"a": 4.074, "b": 3.6, "c": 5.501, "beta": 111.14}, "sites": [["Ir", "2e", 0.2352, 0.25, 0.4659], ["Pd", "2e", 0.231, 0.25, 0.9549], ["B", "2e", 0.6658, 0.25, 0.313]], "relaxed_in": "r²SCAN", "starting_structure": "a calculated one from the Alexandria database"}, "values": {"sites": {"Ir": {"Vzz_1e21_V_per_m2": -25.1, "asymmetry": 0.35, "Vzz_axis": "at 85° to its shortest bond (to B)", "isotope": "191Ir", "quadrupole_coupling_size_MHz": 496, "highest_NQR_line_MHz": 253}, "Pd": {"Vzz_1e21_V_per_m2": 3.08, "asymmetry": 0.65, "isotope": "105Pd", "quadrupole_coupling_size_MHz": 49.1, "highest_NQR_line_MHz": 13.8}, "B": {"Vzz_1e21_V_per_m2": 0.53, "asymmetry": 0.76, "isotope": "11B", "quadrupole_coupling_size_MHz": 0.523, "highest_NQR_line_MHz": 0.285}}}, "ground_state": {"method": "r²SCAN", "program": "our DFT code", "energy_above_hull_meV_per_atom": 29, "magnetic_order": "none"}, "notes_on_the_results": {"notes": ["By Löwdin's projections in our DFT code, Ir's d orbitals hold 7.85 electrons, and dxy + dx²−y² − (dxz + dyz)/2 − dz² is +0.04, with z along the axis of Vzz. These counts move charge from anions to cations, so they compare only between sites with like neighbours, and to about 0.03 electron. A positive imbalance makes Vzz more positive, but uneven p orbitals, which aren't counted, often outweigh it.", "The gradient at Pd is what is left of large parts that cancel. In our repeats of gradients over 0.3 × 10²¹ V/m² that passed our other checks, our DFT code's and VASP's sizes differed by over a quarter at 3 of 36 sites of Pd.", "The gradient at Ir is less sure than the known error says.", "At Pd and B, a coarser mesh of k-points may change the gradient by up to a quarter, or by 0.04 × 10²¹ V/m² where it is small.", "The remaining notes are on the crystal's structure and ground state.", "The crystal lies 29 meV per atom above another structure of this formula, a measured one (COD 1511191) in space group Fdd2."]}, "run_times": {"this_property": ["Our DFT code, r²SCAN single point with electric field gradients (6 atoms, 5,280 k-points): 75 s on 4 vCPUs (Intel Xeon).", "Our DFT code, r²SCAN single point with electric field gradients on a coarser k-mesh as a check (6 atoms, 2,496 k-points): 71 s on 4 vCPUs (Intel Xeon).", "Our DFT code, r²SCAN single point (6 atoms, 1,200 k-points): 51 s on 4 vCPUs (Intel Xeon).", "Together these used 13 vCPU-minutes."]}}